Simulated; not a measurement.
{"formula": "Tm2Sn2O7", "space_group": "Fd-3m", "property": "Mössbauer parameters", "of": {"nucleus": "119Sn"}, "method": {"name": "r²SCAN", "program": "our DFT code", "known_error": "In our tests its isomer shifts missed 27 measured ones by 0.12 mm/s on average, and its splittings were typically a quarter off, and too large for tin(II)."}, "notes": ["The parameters are for atoms at rest. Velocities are for the γ ray of 23.87 keV. The splitting has the sign of eQVzz, for the excited level's tabulated quadrupole moment Q of −132 mb (Stone, IAEA, INDC(NDS)-0833, 2021).", "The isomer shift is against CaSnO₃ or SnO₂, from the density at the nucleus by a straight line that is fitted to the measured shifts of 27 sites. How well it ranks similar crystals hasn't been tested. Any hyperfine field from the 4f moments of Tm is left out.", "Spin–orbit coupling is left out, which can move the gradients at and beside Sn. In our tests it moved some heavy elements' by next to nothing, and Bi's in Bi₂Se₃ by over half.", "The remaining notes are on the crystal's structure and ground state.", "Tm is calculated as trivalent, with its 4f electrons held in the core, so their moment and levels are left out. Its PAW file is pslibrary's, regenerated with an added f projector that was set by agreement with VASP.", "Tm's empty 4f level may really lie below the conduction band, and narrow the gap.", "The gap in r²SCAN is usually too narrow, unless a real 4f level lies inside it.", "The ground state's values with spin–orbit coupling are our DFT code's without it, plus the changes that VASP finds in r²SCAN, since our DFT code can't add it with our PAW files that hold 4f electrons in the core."], "values": {"sites": {"Sn": {"isomer_shift_mm_per_s": 0.12, "quadrupole_splitting_mm_per_s": -0.91, "Vzz_1e21_V_per_m2": 11.0, "asymmetry": 0, "Vzz_axis": "along ⟨111⟩"}}}, "structure": {"origin_choice": 2, "cell": {"a": 10.298}, "sites": [["Tm", "16c", 0, 0, 0], ["Sn", "16d", 0.5, 0.5, 0.5], ["O", "8a", 0.125, 0.125, 0.125], ["O", "48f", 0.4096, 0.125, 0.125]], "relaxed_in": "r²SCAN", "starting_structure": "a calculated one from the Materials Project"}, "ground_state": {"method": "r²SCAN", "program": "our DFT code", "energy_above_hull_meV_per_atom": 0, "magnetic_order_without_4f_moments": "none"}, "notes_on_the_results": {"notes": ["By Löwdin's projections, Sn's valence shell holds 0.81 s and 1.49 p electrons, of which the p orbital along the axis of Vzz holds 0.48 electrons, and the two across it 0.50 each on average. These counts move charge from anions to cations, so they compare only between sites with like neighbours, and to about 0.03 electron. In our tests an imbalance of under 0.2 electron followed the gradient poorly. In a few test crystals an s electron was worth about +3.6 mm/s of shift, and a p electron −0.4."]}, "run_times": {"this_property": ["Our DFT code, r²SCAN single point with electric field gradients (22 atoms, 5×5×5 k-mesh): 8 s on 4 vCPUs (AMD EPYC).", "Our DFT code, r²SCAN single point (22 atoms, 5×5×5 k-mesh): 13 s on 4 vCPUs (AMD EPYC).", "Together these used 84 vCPU-seconds."]}}